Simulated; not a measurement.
{"formula": "MoTe2", "space_group": "P2_1/m", "property": "dilute substitutional solute", "of": {"solute": "Ba"}, "method": {"name": "r²SCAN+rVV10 supercell, relaxed in a fixed cell and corrected for its strain", "program": "dft", "known_error": "In pure non-magnetic metals, plain r²SCAN missed 22 measured heats of solution by 0.13 eV on average and up to 0.5, 32 changes of volume by 0.6 Å³ and up to 3.8, with transition metals' the worst, and 18 bindings with a vacancy by 0.07 eV and up to 0.2, and all three heats at saturation were 0.3 to 0.7 eV too high; no compound was checked."}, "notes": ["One atom of Ba took the place of one of Te or Mo in a supercell of 48 atoms that repeats every 9.4 Å, and the atoms were relaxed in the fixed cell. Each of six unlike sites was calculated.", "An element's sites are numbered in the order in which the structure lists them.", "The values leave out spin–orbit coupling."], "structure": {"cell": {"a": 6.321, "b": 3.493, "c": 14.178, "beta": 92.65}, "sites": [["Mo", "2e", 0.1791, 0.25, 0.4929], ["Mo", "2e", 0.6807, 0.25, 0.0074], ["Te", "2e", 0.0838, 0.25, 0.1022], ["Te", "2e", 0.4078, 0.25, 0.8549], ["Te", "2e", 0.5614, 0.25, 0.3976], ["Te", "2e", 0.9356, 0.25, 0.645]], "relaxed_in": "r²SCAN+rVV10", "starting_structure": "a calculated one from the Materials Project"}, "values": {"replaces": "Te", "site": ["Te", "2e", 0.0838, 0.25, 0.1022], "heat_of_solution_from_its_element_eV": -1.54, "chemical_potential_of_the_replaced_atom_for_that_heat_from_its_element_eV": -0.29, "heat_of_solution_at_saturation_eV": 2.42, "change_of_volume_Å3_per_solute_atom": 7.9}, "ground_state": {"method": "r²SCAN+rVV10", "program": "dft", "energy_above_hull_meV_per_atom": 15, "magnetic_order": "none"}, "notes_on_the_results": {"notes": ["Its heat of solution on Te1 is −1.54 eV, counted from bcc Ba (space group Im-3m), so dissolving it gives off heat. That is for the growth of the host that favours the solute most, with a chemical potential, counted from the element at 0 K, of −0.29 eV for Te, in equilibrium with solid Mo₃Te₄ from the Materials Project. The heat would be −1.43 eV on Te3, −0.92 eV on Te2, −0.92 eV on Te4, 0.50 eV on Mo1 and 0.58 eV on Mo2, in the growth that favours each. So those differences needn't be site preferences. The Ba prefers the site of Te1 to that of Mo1 by 2.63 eV where the host is grown poorest in Te, and the site of Te1 to that of Mo1 by 1.75 eV where it is poorest in Mo. At saturation the heat on Te1 is 2.42 eV, with chemical potentials, counted from the elements at 0 K, of −3.95 eV for Ba and −0.28 eV for Te, in equilibrium with solid BaTe from the Materials Project and solid Ba₂Mo₁₅Te₁₉ (structure by analogy). That heat depends on how stable solid Ba₂Mo₁₅Te₁₉ really is, for which only a predicted structure was used. The higher the heat at saturation, the less dissolves.", "With the Ba on Te1, relaxing moves the nearest atoms: 3 Mo by between 0.15 Å inwards and 0.42 Å outwards. The Ba ends 1.29 Å off the site, and as nearest neighbours has 9 Te at 3.41 to 3.84 Å and 3 Mo at 3.62 to 3.91 Å. By the cell's stress and the host's bulk modulus, each atom of Ba would swell the crystal by 7.9 Å³, or 30% of a mean atom's volume. For the fixed cell's strain, 0.01 eV has been taken off its energy there. This state has no moments, and no run started with one on the solute.", "On Te3 the Ba would change the volume by +8.3 Å³, ends 1.04 Å off the site, and has 9 Te at 3.39 to 3.87 Å and 3 Mo at 3.65 Å. On Te2 it would change the volume by +3.0 Å³, ends 0.87 Å off the site, and has 10 Te at 3.35 to 3.99 Å and 3 Mo at 3.56 to 3.61 Å. On Te4 it would change the volume by +3.3 Å³, ends 0.92 Å off the site, and has 8 Te at 3.35 to 3.86 Å and 3 Mo at 3.57 to 3.68 Å.", "With the Ba on Mo1, a check fails. Of the 30 atoms over 5.2 Å away, it moves 3 by more than the 0.5 Å that is allowed. The largest such move is Te's 0.63 Å, so the supercell may be too small for it, or the crystal unstable. With the Ba on Mo2, a check fails. Of the 30 atoms over 5.2 Å away, it moves 2 by more than the 0.5 Å that is allowed. The largest such move is Te's 0.58 Å, so the supercell may be too small for it, or the crystal unstable. That bears only on a much dearer site's figure.", "No site between the atoms was calculated. Each cell was relaxed again after the Ba had been pushed 0.3 Å off its place, so that no symmetry could hold it. That gained no more than 0.02 eV. A lower form may still have been missed. Zero-point motion and the entropy of vibrations are left out.", "The remaining notes are on the crystal's structure and ground state.", "The crystal lies 15 meV per atom above another structure of this formula, a measured one (COD 9009147) in space group P6_3/mmc."]}, "run_times": {"this_property": ["Choice of a supercell: 3 s on 16 vCPUs (Intel Xeon).", "r²SCAN+rVV10 single point (12 atoms, 480 k-points): 21 s on 16 vCPUs (AMD EPYC).", "r²SCAN+rVV10 single point, 14 runs: from 19 s (12 atoms, 480 k-points) to 4.5 min (48 atoms, 16 k-points, spin-polarised) on 16 vCPUs (AMD EPYC), summing to 23 min.", "r²SCAN+rVV10 relaxation in a fixed cell, 18 runs (48 atoms, 16 k-points): from 49 s (6 steps) to 1.9 min (11 steps) on 16 vCPUs (AMD EPYC), summing to 25 min.", "Together these used 13 vCPU-hours.", "Its runs, timed or not, include those on the perfect crystal, but not any shared ones behind its elements' energies and its competing phases."]}}